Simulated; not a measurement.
{"formula": "Pt2Ge3", "space_group": "Pnma", "property": "vacancy", "of": {"defect": "Pt vacancy", "site": ["Pt", "4c", 0.0067, 0.25, 0.1964], "charge": 0}, "method": {"name": "r²SCAN supercell, relaxed in a fixed cell", "program": "our DFT code", "known_error": "In 25 pure metals the vacancy's energy was 0.3 eV from the measured one on average and up to 1.1 eV off; no alloy or metallic compound was checked, and of magnetic compounds only two oxides, whose O vacancies were 0.3 and 0.9 eV too high."}, "notes": ["It is in a supercell of 80 atoms that repeats every 9.3 Å.", "In the compound the chemical potential of Pt is at most its element's, and wherever it is lower, the vacancy costs less by as much.", "An element's sites are numbered in the order in which the structure lists them.", "The values leave out spin–orbit coupling."], "values": {"formation_energy_with_its_atom_put_in_its_element_eV": 2.35, "the_same_with_no_atom_moved_eV": 2.66, "element_as": "fcc Pt (space group Fm-3m)", "change_of_net_moment_muB": 0.0}, "structure": {"cell": {"a": 16.414, "b": 3.452, "c": 6.212}, "sites": [["Pt", "4c", 0.0067, 0.25, 0.1964], ["Pt", "4c", 0.3295, 0.25, 0.2077], ["Ge", "4c", 0.0707, 0.25, 0.5621], ["Ge", "4c", 0.2682, 0.25, 0.8401], ["Ge", "4c", 0.3883, 0.25, 0.5885]], "relaxed_in": "r²SCAN", "starting_structure": "a calculated one from the Materials Project"}, "ground_state": {"method": "r²SCAN", "program": "our DFT code", "energy_above_hull_meV_per_atom": 0, "magnetic_order": "none"}, "notes_on_the_results": {"notes": ["Of the sites that DFT relaxed, the cheapest is Pt1.", "Relaxing moves the nearest atoms: 6 Ge by 0.06 to 0.19 Å inwards; 3 Pt by between 0.08 Å inwards and 0.09 Å outwards.", "The vacancy is set against the supercell relaxed without it, which lies 0.05 eV under the undistorted crystal. A learned potential (PET-OMat) gave DFT its first guesses. It finds the crystal itself ready to distort, as DFT does, so it didn't look for other minima, and one may be lower. Also relaxed: Pt2, 0.34 eV higher (its largest move is Ge's 0.30 Å and its shortest new contact is Ge–Ge at 2.87 Å). That comparison is only on the relaxation's coarser k-points.", "The remaining notes are on the crystal's structure and ground state.", "An estimate puts this formula's other structure higher. It rests on a stored DFT result in ABINIT's r²SCAN, shifted by a fit to the scale of our DFT code's r²SCAN. Only the shift depends on a structure that a learned potential relaxed."]}, "run_times": {"this_property": ["The learned potential PET-OMat, relaxations of a supercell with a vacancy (79 atoms, 2 defect positions): 43 s on 16 vCPUs (Intel Xeon).", "Our DFT code, r²SCAN relaxation in a fixed cell, 4 runs (16 k-points): from 1.8 min (80 atoms, 5 steps) to 2.4 min (79 atoms, 6 steps) on 16 vCPUs (AMD EPYC), summing to 8.6 min.", "Our DFT code, r²SCAN single point, 11 runs: from 31 s (20 atoms, 400 k-points) to 6.2 min (79 atoms, 100 k-points) on 16 vCPUs, summing to 30 min.", "Our DFT code, r²SCAN single point (20 atoms, 64 k-points): 30 s on 4 vCPUs (AMD EPYC).", "Together these used 10 vCPU-hours.", "Its runs, timed or not, include those on the perfect crystal, but not any shared ones behind its element's energy."]}}